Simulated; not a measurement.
{"formula": "Pr3InN", "space_group": "Pm-3m", "property": "orbital make-up of the electronic states", "method": {"name": "r²SCAN+rVV10, with Löwdin's projections of the states", "program": "our DFT code", "known_error": "In our tests on 61 crystals, our DFT code and VASP agreed within 0.05 eV on a centre and 1 point on a share nine times in ten, but another choice of orbitals often changes a share by 10 to 60% of itself, and typically moves a centre by 0.1 eV, or by 0.3 for an early metal's d and 0.7 for a metal's p."}, "notes": ["Our DFT code projects the states on free atoms' orbitals, made orthogonal by Löwdin's method, and our own script averages over energy, so counts and shares are approximate.", "A shell's centre is the mean energy of the middle 80% of its filled states, over all its element's atoms, and its marks are the means around their 10% and 90% points. Its count includes its share of the bonds, so a formally empty shell has one too.", "What a shell has below the lowest energy that is counted, as in the 2s bands of N, O and F, is left out, so its count can be short.", "Energies are from the Fermi level, and states are counted down to −12 eV, or −17 for In 5s. A shell may have gaps between its marks, so its centre is a mean and needn't be a level. Weight in a distant band can pull a mark far out, and the centre too.", "Densities of states are of both spins, and are converged to about 5%, except beside narrow peaks and in dips. Those at the Fermi level are averaged over about 0.1 eV, so beside a steep edge they take in its tail.", "The rest of the states lies in shells that aren't named, such as most elements' outer s, or in no orbital, as between the atoms. Most metals' empty p shells aren't projected on, so their neighbours' counts and shares take in part of that weight.", "The d shell of Pr is wide enough to take in part of the neighbours' states, so its weight in the filled states and at the Fermi level can be too high.", "These states are calculated without spin–orbit coupling, which would split In 5p.", "The remaining notes are on the crystal's structure and ground state.", "Pr is calculated as trivalent, with its 4f electrons held in the core, so their moment and levels are left out. Its PAW file is pslibrary's, regenerated with an added f projector that was set by agreement with VASP."], "values": {"filled_shells": {"Pr 5d": {"electrons_per_atom": 1.9, "centre_eV": -1.84, "lower_mark_eV": -4.5, "upper_mark_eV": -0.4}, "In 5s": {"electrons_per_atom": 1.2, "centre_eV": -5.33, "lower_mark_eV": -5.7, "upper_mark_eV": -4.6}, "In 5p": {"electrons_per_atom": 2.4, "centre_eV": -1.32, "lower_mark_eV": -2.2, "upper_mark_eV": -0.7}, "N 2p": {"electrons_per_atom": 4.0, "centre_eV": -3.08, "lower_mark_eV": -4.2, "upper_mark_eV": -2.0}}, "states_at_the_fermi_level_per_eV_per_atom": 0.35, "mean_states_per_eV_per_atom_in_ranges_from_the_fermi_level": {"−1.5 to 0 eV": 0.65, "−0.3 to 0 eV": 0.36, "0 to 0.3 eV": 0.38, "0 to 1.5 eV": 0.75}, "shares_at_the_fermi_level_percent": {"Pr 5d": 93, "N 2p": 3, "In 5p": 1, "the rest": 3}, "states_at_the_fermi_level_per_eV_per_atom_of_its_element": {"Pr 5d": 0.55, "In 5s": 0.0, "In 5p": 0.014, "N 2p": 0.047}}, "structure": {"cell": {"a": 5.06}, "sites": [["Pr", "3c", 0, 0.5, 0.5], ["In", "1a", 0, 0, 0], ["N", "1b", 0.5, 0.5, 0.5]], "relaxed_in": "r²SCAN+rVV10", "starting_structure": "a measured one from the Crystallography Open Database"}, "ground_state": {"method": "r²SCAN+rVV10", "program": "our DFT code", "energy_above_hull_meV_per_atom": 0, "magnetic_order_without_4f_moments": "none"}, "notes_on_the_results": {"notes": ["Within 1.5 eV of the Fermi level the density of states, per eV and atom and averaged over about 0.1 eV, is highest (2.03) at +1.45 eV. Within 1.5 eV of the Fermi level it is lowest (0.35) at the Fermi level."]}, "run_times": {"this_property": ["Our DFT code, r²SCAN+rVV10 single point with density of states (5 atoms, 7×7×7 k-mesh, 13×13×13 k-mesh for the density of states): 16 s on 4 vCPUs (AMD EPYC)."]}}